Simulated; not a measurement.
{"title": "Diffusion of V through NbB₂, by Nb vacancies", "series": ["Guests in NbB₂, on the Nb site", "V in conducting borides, oxides and phosphides, on a metal's site"], "method": "Plane-wave PAW DFT in our DFT code, in a neutral periodic cell of the ideal crystal, of fixed size, at 0 K, with no zero-point energy or spin–orbit coupling. The learned potential PET-OMat-S 1.0 proposed starting structures, and gives none of the values. r²SCAN relaxed them with quicker settings: a 2×2×2 k-mesh, a smearing of 0.2 eV, coarser grids, larger cores for a host's late metals, and plane waves that fade out around 390 eV. r²SCAN's energies are single points at those structures, on a 6×6×5 mesh (interpolated from a coarser one) with that cutoff at 390 eV and a search for lower electronic and magnetic states, and are extrapolated from a smearing of 0.1 eV to none. PBEsol, RPBE and optB86b-vdW gave single points on the coarse mesh, with spin only where r²SCAN has moments and with those structures stretched to each one's own lattice, and take r²SCAN's correction for the mesh.", "search": "The potential found 8 forms and tried 46 paths between them. r²SCAN then made 9 relaxations, screened the saddles that could matter by single points, and made 4 climbing-image elastic bands, from bent starts. No saddle's vibrations were calculated. The search allows one vacancy, within 5.6 Å of the guest, and at most one host atom on a wrong site, so it leaves out clusters of vacancies. This is diffusion through the perfect lattice, while in a real film grain boundaries are often much faster.", "definitions": "The migration barrier is the highest saddle of the lowest path found on which the guest can travel without end, over the defect's lowest form. The pair has to travel as a whole, so the vacancy must also get round the guest, or leave it and come back. A binding energy is positive where the two attract. The activation energies are the highest saddle over the lone guest on its site, with and without the cost of making the vacancy, and hold at low temperature while few guests are paired. But where a vacancy costs less than the binding energy, most guests on these sites are paired in equilibrium, so the one with equilibrium vacancies counts from the pair, and equals the migration barrier. Clusters aren't allowed for. A guest that prefers another sort of site has to pay that difference too. A removed host atom joins its own pure element (body-centred cubic Nb; α-rhombohedral B), so energies for different sites aren't for one equilibrium. A relaxation volume is by how much the defect would swell the crystal at a fixed shape (which the bulk modulus also assumes), and directions are on the conventional cell's three axes.", "known_errors": "Against measurements, the main method's activation energies with equilibrium vacancies, taken at a pure element's chemical potential or midway between the two and not at these records' narrower limits, were 51% off on average (2.25 eV, and at worst 101% too high, for Mo in MoSi₂) for 10 cases in TiC, ZrC, NbC, NiAl, MoSi₂, TiSi₂, CoSi₂ and TiN, and 9 were too high. That misses our mark for the values. The other functionals erred alike. The cell's size and the search's limits explain a part. The rest, which wasn't tested, is probably that real samples are off stoichiometry, and diffuse by clusters of defects or along boundaries. So diffusion in a real film may be many decades faster. The barrier wasn't checked apart from the other terms. In tests, a final mesh 1.6 times as dense moved 9 barriers by 0.01 eV on average (0.4% of their size, and 0.03 eV at most), and 21 vacancies' formation energies by 0.03 eV on average (1.4% of their size, and 0.13 eV at most). Cells of twice the size moved 14 barriers by 0.09 eV on average (3.0% of their size, and 0.39 eV at most), and 12 vacancies' formation energies by 0.07 eV on average (2.3% of their size, and 0.29 eV at most). VASP in our DFT code's place moved 7 barriers by 0.01 eV on average (0.3% of their size, and 0.02 eV at most), and 4 vacancies' formation energies by 0.01 eV on average (0.3% of their size, and 0.02 eV at most). The search can miss a lower path or form. Of 53 routes that a test searched again, twice as hard and with other potentials, 4 ended with a saddle or a resting form over 0.1 eV lower, and 2 with one that much higher, by up to 23% of the barrier. Binding energies are less sure in proportion. The denser mesh moved 7 of them by 0.03 eV on average (9% of their size, and 0.06 eV at most), and the larger cells moved 10 by 0.04 eV (10%, and 0.14 eV at most).", "host": {"name": "NbB₂", "structure": "AlB₂ type", "space_group": "P6/mmm (191)", "r²SCAN lattice constants, Å": [3.102, 3.102, 3.324], "r²SCAN bulk modulus, GPa": 297, "supercell": "192 sites, at least 12.41 Å from their images", "formation energy, eV per atom": {"r²SCAN": -0.75, "PBEsol": -0.79, "RPBE": -0.71, "optB86b-vdW": -0.74}, "r²SCAN mean Bader charges, e": {"Nb": 1.42, "B": -0.71}}, "values": {"migration barrier, eV": {"r²SCAN": 5.57, "PBEsol": 5.86, "RPBE": 5.41, "optB86b-vdW": 5.5}, "vacancy's formation energy, eV": {"against pure Nb": {"r²SCAN": 1.35, "PBEsol": 1.87, "RPBE": 1.36, "optB86b-vdW": 1.57}}, "binding energy of the lowest pair, eV": {"r²SCAN": -0.01, "PBEsol": -0.02, "RPBE": -0.02, "optB86b-vdW": -0.03}, "activation energy at a fixed concentration of vacancies, eV": {"r²SCAN": 5.58, "PBEsol": 5.88, "RPBE": 5.43, "optB86b-vdW": 5.53}, "r²SCAN binding energy of a pair 5.37 Å apart, eV": -0.01, "the path's highest hop that moves the guest": {"in which": "the guest moves 3.05 Å", "its top over the lowest pair, eV": {"r²SCAN": 4.03, "PBEsol": 4.51, "RPBE": 4.06, "optB86b-vdW": 4.23}}, "directions": "That barrier is for travel within the (0 0 1) plane or any equivalent. A vacancy that goes further than 5.6 Å from the guest wasn't tried, and might open more directions at that barrier.", "migration barrier in all three dimensions (an upper bound), eV": {"r²SCAN": 8.28, "PBEsol": 8.57, "RPBE": 7.93, "optB86b-vdW": 8.22}, "agreement": "r²SCAN, PBEsol, RPBE and optB86b-vdW put the migration barrier from 5.41 to 5.86 eV, a spread of 8% of r²SCAN's value."}, "rates": {"about": "Each is log₁₀ of a rate in s⁻¹, as ν exp(−E/kT) with that functional's energy. ν is 5.5 THz, the frequency in a sine-shaped well of the limiting hop's r²SCAN height, length and mass. That leaves out the entropy and the number of equivalent hops, which can add two or more decades, and an error of 0.1 eV is 0.75 decades at 400 °C.", "one pair's passages over the highest saddle": {"100 °C": {"r²SCAN": -62.5, "PBEsol": -66.4, "RPBE": -60.3, "optB86b-vdW": -61.5}, "400 °C": {"r²SCAN": -28.9, "PBEsol": -31.1, "RPBE": -27.7, "optB86b-vdW": -28.4}, "800 °C": {"r²SCAN": -13.4, "PBEsol": -14.8, "RPBE": -12.7, "optB86b-vdW": -13.1}}}, "the lowest form, in r²SCAN": {"form": "The guest is on a site of Nb, 0.0 Å from its centre. Empty site: Nb (5.4 Å from the guest).", "guest's nearest atoms' distances, Å": {"B": [2.41, 2.41, 2.41, 2.41, 2.41, 2.41, 2.41, 2.41, 2.41, 2.41, 2.42, 2.42], "Nb": [3.1, 3.1, 3.1, 3.1, 3.11, 3.11]}, "guest's Bader charge, e": 1.28, "guest's Bader volume, Å³": 8.9, "guest's moment, μB": 1.18, "relaxation volume, Å³": -7.5, "guest's moment in the other methods, μB": {"PBEsol": 0.0, "RPBE": 0.41, "optB86b-vdW": 0.0}, "atoms around the guest (x y z from it, Å)": "B 1.53 0.88 1.64; B -1.53 0.88 1.64; B 0.00 1.77 1.64; B 1.53 0.88 -1.64; B -1.53 0.88 -1.64; B 0.00 1.77 -1.64; B 1.53 -0.89 1.64; B -1.53 -0.89 1.64; B 1.53 -0.89 -1.64; B -1.53 -0.89 -1.64; B 0.00 -1.78 1.64; B 0.00 -1.78 -1.64; Nb 3.10 0.00 0.00; Nb -3.10 0.00 0.00; Nb 1.55 2.68 0.00; Nb -1.55 2.68 0.00; Nb 1.54 -2.70 0.00; Nb -1.54 -2.70 0.00; Nb 0.00 -0.01 3.35; Nb 0.00 -0.01 -3.35"}, "the highest saddle, in r²SCAN": {"on a hop in which": "an atom of Nb moves 3.07 Å", "that atom's nearest atoms' distances, Å": {"B": [2.08, 2.08, 2.29, 2.29, 2.51, 2.51, 2.52, 2.52], "V": [2.49]}, "guest's nearest atoms' distances, Å": {"B": [2.23, 2.24, 2.3, 2.31, 2.31, 2.31, 2.51, 2.51, 2.52, 2.52], "Nb": [2.49, 2.88, 2.89]}, "guest's Bader charge, e": 1.13, "guest's Bader volume, Å³": 8.8, "guest's moment, μB": 0.0, "relaxation volume, Å³": -0.8, "atoms around the guest (x y z from it, Å)": "B -1.30 0.74 1.66; B -1.29 0.74 -1.67; B 0.26 1.60 1.64; B 0.26 1.59 -1.65; B -1.26 -1.03 1.64; B -1.26 -1.03 -1.65; Nb 2.16 -1.23 0.00; B 1.81 0.65 1.61; B 0.34 -1.90 1.60; B 1.81 0.65 -1.62; B 0.34 -1.90 -1.61; Nb -1.32 2.56 0.00; Nb -2.88 -0.15 0.00; B 1.82 -1.06 2.04; B 1.82 -1.06 -2.05; Nb 1.81 2.46 0.00; Nb -1.23 -2.81 0.00; Nb 0.24 -0.14 3.40; Nb 0.24 -0.14 -3.41"}, "path": {"about": "Energies here are r²SCAN's with the quicker settings, over form A, which is the lowest with the final ones. These hops can be repeated without end, and each round advances the guest by 1.55 Å along [1 0 0] on average.", "forms": {"A": {"energy, eV": 0.0, "form": "The guest is on a site of Nb, 0.0 Å from its centre. Empty site: Nb (5.4 Å from the guest)."}, "B": {"energy, eV": 0.1, "form": "The guest is on a site of Nb, 0.03 Å from its centre. Empty site: Nb (3.1 Å from the guest)."}}, "hops": [{"from": "B", "to": "B", "in which": "an atom of Nb moves 3.07 Å", "top, eV": 5.53}, {"from": "B", "to": "B", "in which": "the guest moves 3.05 Å", "top, eV": 4.0}]}, "notes_on_the_results": {"doubts": ["In r²SCAN this ideal crystal would gain by forming vacancies at any chemical potentials, so a real one probably differs from it, and nothing is given for an equilibrium."]}, "run_times": ["r²SCAN relaxation of the perfect supercell, in our DFT code (192 atoms): 84 s on 16 vCPUs (AMD EPYC).", "r²SCAN single points at the full cutoff, on the fine mesh with a search for lower electronic states, and on the coarse mesh, in our DFT code, 2 runs (191 to 192 atoms): 730 to 821 s each on 16 vCPUs (AMD EPYC).", "single points in PBEsol, RPBE, optB86b-vdW, in our DFT code, 2 runs (191 to 192 atoms): 158 to 238 s each on 8 vCPUs (AMD EPYC).", "relaxations of a reference crystal or molecule in each functional, in our DFT code, 8 runs (1 to 36 atoms): 5 to 49 s each on 8 vCPUs (AMD EPYC).", "a search for forms and paths with the learned potential PET-OMat-S 1.0, which only proposes structures (191 atoms): 1,461 s on 8 vCPUs (AMD EPYC).", "a stretch of the search for the lowest path, which is many r²SCAN relaxations and elastic bands, in our DFT code (191 atoms): 304 s on one H100.", "r²SCAN single points at the full cutoff, on the fine mesh with a search for lower electronic states, and on the coarse mesh, in our DFT code, 6 runs (191 to 192 atoms): 28 to 39 s each on one H100.", "single points in PBEsol, RPBE, optB86b-vdW, in our DFT code, 2 runs (191 to 192 atoms): 30 to 140 s each on one H100.", "a search for single sites' forms with the learned potential PET-OMat-S 1.0, which only proposes structures, 2 runs (191 to 192 atoms): 76 to 722 s each on 4 vCPUs (AMD EPYC, Intel Xeon).", "r²SCAN relaxations of one site, in our DFT code, 2 runs (191 to 192 atoms): 99 to 531 s each on 8 vCPUs (AMD EPYC, AMD EPYC 9755)."]}